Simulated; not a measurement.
{"formula": "CsTaSiS5", "space_group": "P-1", "property": "electric field gradients and quadrupole couplings", "method": {"name": "r²SCAN+rVV10", "program": "dft", "known_error": "In our tests on 74 crystals, 83 quadrupole couplings of various elements lay typically 10% from the measured ones, and within 25% four times in five, though small ones can be far off."}, "notes": ["The gradients are for atoms at rest. Vzz is the tensor's principal value of largest size. A coupling is the size of eQVzz/h, for the isotope's tabulated quadrupole moment Q (Stone, IAEA, INDC(NDS)-0833, 2021). A site's number counts its element's sites in the structure's order.", "Spin–orbit coupling is left out, which can move the gradients at and beside Ta. In our tests it moved some heavy elements' by next to nothing, and Bi's in Bi₂Se₃ by over half.", "The remaining notes are on the crystal's structure and ground state.", "The gap in r²SCAN+rVV10 is typically 20 to 30% too narrow, by our tests."], "caution": "Some of these results are doubtful; see the notes after them.", "values": {"sites": {"Cs": {"Vzz_1e21_V_per_m2": 3.32, "asymmetry": 0.78, "isotope": "133Cs", "quadrupole_coupling_size_MHz": 0.275, "highest_NQR_line_MHz": 0.055}, "Ta": {"Vzz_1e21_V_per_m2": 10.6, "asymmetry": 0.29, "isotope": "181Ta", "quadrupole_coupling_size_MHz": 813, "highest_NQR_line_MHz": 173}, "Si": {"Vzz_1e21_V_per_m2": 2.19, "asymmetry": 0.7}, "S1": {"Vzz_1e21_V_per_m2": -3.1, "asymmetry": 0.94, "Vzz_axis": "at 27° to its shortest bond (to Ta)", "isotope": "33S", "quadrupole_coupling_size_MHz": 5.2, "highest_NQR_line_MHz": 2.96}, "S2": {"Vzz_1e21_V_per_m2": 9.66, "asymmetry": 0.48, "Vzz_axis": "towards a neighbouring Si", "isotope": "33S", "quadrupole_coupling_size_MHz": 16.2, "highest_NQR_line_MHz": 8.41}, "S3": {"Vzz_1e21_V_per_m2": 9.79, "asymmetry": 0.38, "Vzz_axis": "towards a neighbouring Si", "isotope": "33S", "quadrupole_coupling_size_MHz": 16.4, "highest_NQR_line_MHz": 8.4}, "S4": {"Vzz_1e21_V_per_m2": -12.0, "asymmetry": 0.62, "Vzz_axis": "along a", "isotope": "33S", "quadrupole_coupling_size_MHz": 20.1, "highest_NQR_line_MHz": 10.7}, "S5": {"Vzz_1e21_V_per_m2": -3.39, "asymmetry": 0.7, "Vzz_axis": "at 24° to its shortest bond (to Ta)", "isotope": "33S", "quadrupole_coupling_size_MHz": 5.69, "highest_NQR_line_MHz": 3.07}}}, "structure": {"cell": {"a": 6.984, "b": 7.14, "c": 9.317, "alpha": 113.43, "beta": 90, "gamma": 106.1}, "sites": [["Cs", "2i", 0.0948, 0.3217, 0.1793], ["Ta", "2i", 0.2611, 0.0326, 0.5052], ["Si", "2i", 0.4796, 0.9275, 0.123], ["S", "2i", 0.0682, 0.2607, 0.5337], ["S", "2i", 0.2019, 0.8503, 0.2073], ["S", "2i", 0.2901, 0.1585, 0.7972], ["S", "2i", 0.4275, 0.7534, 0.8687], ["S", "2i", 0.4249, 0.755, 0.5044]], "relaxed_in": "r²SCAN+rVV10", "starting_structure": "a calculated one from the Open Quantum Materials Database"}, "ground_state": {"method": "r²SCAN+rVV10", "program": "dft", "energy_above_hull_meV_per_atom": 0, "magnetic_order": "none"}, "notes_on_the_results": {"notes": ["By Löwdin's projections, S2's p orbital along the axis of Vzz holds 1.34 electrons, and the two across it 1.64 each on average; S3's p orbital along the axis of Vzz holds 1.34 electrons, and the two across it 1.64 each on average; S4's p orbital along the axis of Vzz holds 1.72 electrons, and the two across it 1.40 each on average. These counts move charge from anions to cations, so they compare only between sites with like neighbours, and to about 0.03 electron. In our tests such counts followed large changes of a gradient, but not always those of about 10%.", "Where the asymmetry is near 1, Vzz's sign and axis say little."]}, "run_times": {"this_property": ["r²SCAN+rVV10 single point with electric field gradients (16 atoms, 112 k-points): 8 s on 16 vCPUs (AMD EPYC).", "r²SCAN+rVV10 single point (16 atoms, 112 k-points): 26 s on 16 vCPUs (Intel Xeon).", "Together these used 9.1 vCPU-minutes."]}}